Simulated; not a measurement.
{"formula": "Cu2VO3(PO4)", "space_group": "Cm", "property": "orbital make-up of the electronic states", "method": {"name": "r²SCAN+U (U = 3 eV on Cu and 1 eV on V), with Löwdin's projections of the states", "program": "our DFT code", "known_error": "In our tests on eleven compounds of Cr to Ni, VASP's U, which acts on other orbitals than our DFT code's, gave the d states 1 to 9 points more of the valence edge, in one made the lowest empty state another band's, and moved the d states' centre up by up to 0.4 eV and the anion's p down by up to 0.6 in the five where those were compared, while another choice of orbitals often changes a share by 10 to 60% of itself."}, "notes": ["Our DFT code projects the states on free atoms' orbitals, made orthogonal by Löwdin's method, and our own script averages over energy, so counts and shares are approximate.", "A shell's centre is the mean energy of the middle 80% of its filled states, over all its element's atoms, and its marks are the means around their 10% and 90% points. Its count includes its share of the bonds, so a formally empty shell has one too.", "What a shell has below the lowest energy that is counted, as in the 2s bands of N, O and F, is left out, so its count can be short.", "Energies are from the valence-band top, and states are counted down to −12 eV. A shell may have gaps between its marks, so its centre is a mean and needn't be a level. Weight in a distant band can pull a mark far out, and the centre too.", "The U lowers the filled states of the shell that it acts on and raises the empty ones, so these figures depend on its size.", "The shares of the highest filled and the lowest empty state are means over any states that are degenerate with them. Those within 0.3 eV can differ, since a flatter band nearby can outweigh that state.", "The rest of the states lies in shells that aren't named, such as most elements' outer s, or in no orbital, as between the atoms. Most metals' empty p shells aren't projected on, so their neighbours' counts and shares take in part of that weight.", "The remaining notes are on the crystal's structure and ground state.", "In our tests on ten oxides and oxychlorides of divalent Cu, the gap in r²SCAN with a U missed measured ones by 0.4 eV on average, and was from 1.0 too narrow to 0.4 too wide.", "r²SCAN+U can choose the wrong magnetic order, or give one to a crystal that really has none."], "caution": "The crystal's structure or ground state is in some doubt; see the notes after the results.", "structure": {"cell": {"a": 7.196, "b": 8.136, "c": 4.819, "beta": 111.37}, "sites": [["Cu", "4b", 0, 0.1844, 0], ["V", "2a", 0.3041, 0, 0.599], ["P", "2a", 0.7054, 0, 0.4124], ["O", "2a", 0.1121, 0, 0.2553], ["O", "2a", 0.5271, 0, 0.5253], ["O", "2a", 0.895, 0, 0.7033], ["O", "4b", 0.1982, 0.3442, 0.2354], ["O", "4b", 0.2937, 0.1659, 0.7965]], "relaxed_in": "r²SCAN+U (U = 3 eV on Cu and 1 eV on V)", "starting_structure": "a calculated one from the Open Quantum Materials Database"}, "values": {"filled_shells": {"Cu 3d": {"electrons_per_atom": 9.1, "centre_eV": -3.12, "lower_mark_eV": -5.3, "upper_mark_eV": -1.2}, "V 3d": {"electrons_per_atom": 2.9, "centre_eV": -3.5, "lower_mark_eV": -5.8, "upper_mark_eV": -1.5}, "P 3p": {"electrons_per_atom": 1.0, "centre_eV": -5.26, "lower_mark_eV": -6.7, "upper_mark_eV": -2.1}, "O 2p": {"electrons_per_atom": 5.0, "centre_eV": -2.84, "lower_mark_eV": -6.1, "upper_mark_eV": -0.5}}, "shares_within_0.3_eV_of_the_valence_band_top_percent": {"O 2p": 83, "Cu 3d": 13, "V 3d": 1, "the rest": 2}, "shares_within_0.3_eV_of_the_conduction_band_bottom_percent": {"Cu 3d": 61, "O 2p": 19, "V 3d": 15, "P 3p": 1, "the rest": 5}, "shares_of_the_highest_filled_state_percent": {"O 2p": 85, "Cu 3d": 13, "V 3d": 1, "the rest": 2}, "shares_of_the_lowest_empty_state_percent": {"Cu 3d": 57, "V 3d": 22, "O 2p": 16, "the rest": 5}}, "ground_state": {"method": "r²SCAN+U", "program": "our DFT code", "energy_above_hull_meV_per_atom": 12, "magnetic_order": "antiferromagnetic"}, "notes_on_the_results": {"notes": ["The remaining notes are on the crystal's structure and ground state.", "The crystal's relaxation moved far from the starting structure.", "The electrons with a U may settle in several states, and this is the lowest that a search found in this cell."]}, "run_times": {"this_property": ["Our DFT code, r²SCAN+U single point with density of states (22 atoms, 75 k-points, 847-point k-mesh for the density of states, spin-polarised): 92 s on 16 vCPUs (AMD EPYC)."]}}